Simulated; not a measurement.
{"formula": "Ni2BiS", "space_group": "I-42d", "property": "plasma frequency and Fermi velocity", "method": {"name": "r²SCAN", "program": "The DFT code and BoltzTraP2 26.3.1", "known_error": "In our tests on 28 metals, its plasma frequencies missed the measured ones by 13% in the median and were mostly too high, most of all in the magnets Fe and FeSn, at 1.7 and 2.6 times the measured."}, "notes": ["BoltzTraP2 interpolated the bands from 153 irreducible k-points. The sums over the Fermi surface are at 300 K, without spin–orbit coupling. The plasma frequency is Drude's, unscreened. All electrons are taken to have one mean free path λ, which isn't calculated. Correlations that make electrons heavier are left out."], "values": {"plasma_frequency_eV": 2.96, "rms_fermi_velocity_1e5_m_per_s": 4.43, "resistivity_times_mean_free_path_1e-16_ohm_m2": 26.9, "lowest_plasma_frequency_eV": 2.8, "highest_plasma_frequency_eV": 3.27, "resistivity_times_mean_free_path_along_best_axis_1e-16_ohm_m2": 21.9, "resistivity_times_mean_free_path_along_worst_axis_1e-16_ohm_m2": 30.3}, "structure": {"cell": {"a": 4.654, "c": 13.309}, "sites": [["Ni", "8d", 0.3855, 0.25, 0.125], ["Bi", "4a", 0, 0, 0], ["S", "4b", 0, 0, 0.5]], "relaxed_in": "r²SCAN", "starting_structure": "a calculated one from the Alexandria database"}, "ground_state": {"method": "r²SCAN", "program": "dft", "energy_above_hull_meV_per_atom": 84, "magnetic_order": "none"}, "notes_on_the_results": {"notes": ["The plasma frequency is 2.80 eV in the ab plane and 3.27 along c, with a root mean square of 2.96. On their own k-mesh, these sums have 0.31 states per eV and atom at the Fermi level.", "The resistivity times λ is 30.3 × 10⁻¹⁶ Ω m² in the ab plane and 21.9 along c, with a harmonic mean of 26.9.", "The remaining notes are on the crystal's structure and ground state.", "Another structure of this formula, one from Alexandria in space group Pmma, lies 40 meV per atom below the crystal."]}, "run_times": {"this_property": ["r²SCAN single point with band energies, 2 runs (8 atoms, 288 k-points): 38 s (bands at 153 k-points) and 41 s (bands at 60 k-points) on 4 vCPUs (Intel Xeon).", "r²SCAN single point with band energies (8 atoms, 288 k-points, bands at 320 k-points): 10 s on 16 vCPUs (AMD EPYC).", "BoltzTraP2, band interpolation and Boltzmann transport, 2 runs (8 atoms, 3 bands): 4 s (60 irreducible k-points) and 5 s (153 irreducible k-points) on 4 vCPUs (AMD EPYC).", "Together these used 8.5 vCPU-minutes."]}}